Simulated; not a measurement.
{"formula": "La6In5Sn", "space_group": "Immm", "property": "Bader charges", "method": {"name": "r²SCAN, with Bader's analysis of the density", "program": "our DFT code", "known_error": "In our tests on over 100 crystals, our DFT code's and VASP's mean charges of an element differed by 0.01 e in the median, and by about 0.3 e at most, in perchlorates, where our DFT code's match a calculation with all the electrons."}, "notes": ["A Bader charge is not an oxidation state: in a salt it's usually smaller, and in an alloy it also counts how the atoms share the space.", "Our own script averages the atoms' charges, and gives any maximum of the density on a bond between two like atoms of a non-metal or metalloid to those atoms.", "Electrons between the atoms, as in an electride, count as an atom's unless the density has a maximum there.", "The values leave out spin–orbit coupling."], "structure": {"cell": {"a": 5.6, "b": 7.869, "c": 16.846}, "sites": [["La", "4g", 0, 0.2543, 0], ["La", "8l", 0, 0.2474, 0.3356], ["In", "2b", 0, 0.5, 0.5], ["In", "4i", 0, 0, 0.1661], ["In", "4j", 0.5, 0, 0.3266], ["Sn", "2c", 0.5, 0.5, 0]], "relaxed_in": "r²SCAN", "starting_structure": "a calculated one from the Alexandria database"}, "values": {"mean_charges_e": {"La": 1.2, "In": -1.14, "Sn": -1.5}, "mean_basin_volumes_Å3": {"La": 26.2, "In": 35.2, "Sn": 37.9}}, "ground_state": {"method": "r²SCAN", "program": "our DFT code", "energy_above_hull_meV_per_atom": 50, "magnetic_order": "none"}, "run_times": {"this_property": ["Our DFT code, r²SCAN single point with Bader charges (12 atoms, 243 k-points): 15 s on 16 vCPUs (AMD EPYC)."]}}